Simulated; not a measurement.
{"formula": "AlB2", "space_group": "P6/mmm", "property": "lattice thermal conductivity", "of": {"temperature_K": 600}, "method": {"name": "the phonons' Boltzmann equation with three-phonon, four-phonon and isotope scattering but none by electrons, and wave-like tunnelling between branches, on forces from r²SCAN", "program": "The DFT code, phono3py 4.13 and FourPhonon 1.3, with our own scripts for the force constants", "known_error": "In our test on six metals, against the lattice's part in published calculations that have the electrons' scattering, three came within 15% and three were about 2 to 4 times too high, and four carbides and nitrides that we checked for their high values were 4 to 9 times too high."}, "notes": ["The conductivity is a mean over directions, for the perfect lattice as it is at 0 K, whether or not that survives to this temperature.", "The force constants were fitted to the forces in 78 randomly displaced supercells, without the long-range forces of Born charges, which need a gap.", "In r²SCAN the crystal has no gap, or one of under 0.1 eV. Heat that electrons carry, which is most of a good metal's, is left out, and so is their scattering of phonons. In our test, InAs, InSb and black phosphorus, whose calculated gaps are under 0.1 eV, came within 13% of their measured conductivities. Cu, TiC and θ-TaN came within 15% of the lattice's part in published calculations that have that scattering, but W was 4 times as high. Al was about 2 to 3.5 times as high as published even without it. TiN, HfN, TaC and NbC, which were checked for their high values, were 4 to 9 times as high as published lattice parts.", "The strongest bonds set the cubic forces' share, which says little of a loosely held atom.", "The carriers' medians are weighted by the heat that each mode carries, and that of the free path needn't be the product of the other two. These medians follow whichever modes still carry the heat, so more scattering can raise them.", "The carriers' speed along a direction is only its part that way, and the figures that name no direction are of the mean.", "Branches are counted from the lowest at each wavevector.", "The phonons' mesh has 6,137 wavevectors, and a listed mode's share of the heat is that of all its equivalent wavevectors together. The modes nearest Γ also stand for the longer waves that the mesh misses, so their shares, and those of the lowest frequencies, depend on the mesh.", "Tunnelling between branches is in the conductivity, and is left out of the shares of the heat and of the medians. Tunnelling isn't calculated again for any figure in grains, with one isotope or without four-phonon scattering.", "The grains' walls are taken to scatter every phonon.", "The heat capacity and the diffusivity too are the vibrations' alone.", "The supercells' electrons are smeared by 0.2 eV, which weakens any anomaly that comes from the Fermi surface.", "Wavevectors q are in the reciprocal axes of the conventional cell."], "structure": {"cell": {"a": 2.993, "c": 3.269}, "sites": [["Al", "1a", 0, 0, 0], ["B", "2d", "1/3", "2/3", 0.5]], "relaxed_in": "r²SCAN", "starting_structure": "a calculated one from the Materials Project"}, "values": {"conductivity_W_per_m_K": 19, "conductivity_by_axis_W_per_m_K": {"a": 23, "b": 23, "c": 10}, "isotopically_pure_conductivity_W_per_m_K": 20, "conductivity_in_100_nm_grains_W_per_m_K": 16, "lattice_thermal_diffusivity_mm2_per_s": 4.5, "isochoric_heat_capacity_MJ_per_m3_K": 4.25, "heat_carriers": {"median_free_path_nm": 5.0, "median_speed_km_per_s": 8.1, "median_lifetime_ps": 0.65, "percent_of_heat_capacity_that_carries_half_the_heat": 7.3}, "heat_carriers_along_the_best_direction": {"median_speed_km_per_s": 6.9, "median_lifetime_ps": 0.58, "percent_of_heat_capacity_that_carries_half_the_heat": 4.6}, "heat_carriers_along_the_worst_direction": {"median_speed_km_per_s": 7.1, "median_lifetime_ps": 1.7, "percent_of_heat_capacity_that_carries_half_the_heat": 0.3}, "frequency_below_which_heat_is_carried_cm-1": {"50%": 388, "90%": 757}, "percent_of_heat_by_frequency_cm-1": {"0 to 100": 16, "100 to 200": 15, "200 to 300": 9, "300 to 400": 13, "400 to 500": 13, "500 to 600": 15, "600 to 700": 6, "700 to 800": 7, "800 to 900": 6, "over 900": 1}, "percent_of_heat_by_branch": {"1": 9, "2": 15, "3": 18, "4": 14, "5": 7, "6": 13, "7 to 9": 24}, "modes_that_carry_the_most_heat": [{"branch": 3, "at": "q = (1/19, 0, 0)", "equivalent_wavevectors": 6, "frequency_cm-1": 87, "speed_km_per_s": 12, "lifetime_ps": 12, "percent_of_heat": 2.6}, {"branch": 2, "at": "q = (1/19, 0, 1/17)", "equivalent_wavevectors": 12, "frequency_cm-1": 68, "speed_km_per_s": 9.5, "lifetime_ps": 9.9, "percent_of_heat": 2.4}, {"branch": 2, "at": "q = (1/19, 0, 0)", "equivalent_wavevectors": 6, "frequency_cm-1": 58, "speed_km_per_s": 8.1, "lifetime_ps": 22, "percent_of_heat": 2.3}, {"branch": 3, "at": "q = (0, 0, 1/17)", "equivalent_wavevectors": 2, "frequency_cm-1": 65, "speed_km_per_s": 11, "lifetime_ps": 39, "percent_of_heat": 2.3}, {"branch": 3, "at": "q = (1/19, 0, 1/17)", "equivalent_wavevectors": 12, "frequency_cm-1": 92, "speed_km_per_s": 11, "lifetime_ps": 5.2, "percent_of_heat": 1.8}, {"branch": 1, "at": "q = (1/19, 0, 1/17)", "equivalent_wavevectors": 12, "frequency_cm-1": 63, "speed_km_per_s": 7.4, "lifetime_ps": 6.5, "percent_of_heat": 1.0}, {"branch": 3, "at": "q = (1/19, 0, 2/17)", "equivalent_wavevectors": 12, "frequency_cm-1": 133, "speed_km_per_s": 10, "lifetime_ps": 3.7, "percent_of_heat": 0.8}, {"branch": 3, "at": "q = (1/19, 1/19, 1/17)", "equivalent_wavevectors": 12, "frequency_cm-1": 142, "speed_km_per_s": 9.2, "lifetime_ps": 4.3, "percent_of_heat": 0.8}], "heat_capacity_weighted_anharmonic_linewidth_percent_of_frequency": 3.1, "cubic_forces_at_classical_thermal_displacements_percent_of_harmonic": 19, "four_phonon_percent_of_heat_carrying_phonons_scattering": 12, "tunnelling_percent_of_conductivity": 3}, "ground_state": {"method": "r²SCAN", "program": "dft", "energy_above_hull_meV_per_atom": 18, "magnetic_order": "none"}, "notes_on_the_results": {"notes": ["The conductivity would be 15% higher without four-phonon scattering, and 4% lower in the relaxation-time approximation.", "Our own correction for the longest sound waves, which phono3py's mesh samples poorly, gives 5% of the conductivity.", "A separate calculation of its harmonic spectrum, by frozen waves, found no imaginary mode at its own wavevectors."]}, "run_times": {"this_property": ["Drawing of randomly displaced supercells: 1 s on 4 vCPUs (AMD EPYC).", "r²SCAN single point, 76 runs: from 4 s (24 atoms, 4×4×4 k-mesh) to 11 s (30 atoms, 180 k-points) on 16 vCPUs (AMD EPYC), summing to 8.1 min.", "r²SCAN single point, 6 runs (18 atoms): from 8 s (96 k-points) to 12 s (108 k-points) on 4 vCPUs, summing to 58 s.", "phono3py and FourPhonon, phonon Boltzmann transport with three-phonon scattering and randomly sampled four-phonon processes, after a fit of force constants to given forces (3 atoms, 6,137 three-phonon q-points): 5.2 min on 16 vCPUs (Intel Xeon).", "Together these used 3.6 vCPU-hours."]}}